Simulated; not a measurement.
{"formula": "Mg30ZnFeO32", "space_group": "P4/mmm", "property": "effective masses", "method": {"name": "r²SCAN+U without spin–orbit coupling or phonons, as the bare bands' conductivity masses, averaged over each edge's carriers at 300 K", "program": "The DFT code and BoltzTraP2 26.3.1"}, "notes": ["A carrier's mass is the harmonic mean over directions.", "The distance to the next band is the least at one k-point, among the states within 0.1 eV of the edge.", "A density-of-states mass is that of one band with both spins which would hold as many carriers.", "The moments are held in their order, which a real crystal may have lost at 300 K. Another order, even of nearly the same energy, can halve or double a heavy mass.", "Values are capped at 50 mₑ. A heavier mass is only rough, and the interpolation's noise can make it far too light.", "The calculated cell is nearly 32 copies of a smaller one. That folds the bands, so the next band can be the same one, brought from another wavevector.", "These masses can depend strongly on the U, and with the same U two codes differed by a quarter in one of our tests. Real carriers in such a crystal may hop as small polarons, which are left out.", "The remaining notes are on the crystal's structure and ground state.", "In our tests on oxides, the gap in r²SCAN with a U missed measured ones by 0.5 eV on average, and was about as often too wide as too narrow.", "r²SCAN+U can choose the wrong magnetic order, or give one to a crystal that really has none."], "caution": "Some of these results are doubtful; see the notes after them.", "values": {"electron_mass_mₑ": 13, "electron_masses_by_direction_mₑ": {"in the ab plane": 14, "along c": 12}, "electron_density_of_states_mass_mₑ": 2.8, "effective_density_of_conduction_states_at_300_K_per_cm3": 1.2e+20, "distance_to_the_next_conduction_band_of_its_spin_eV": 0.0, "distance_to_the_conduction_bottom_of_the_other_spin_eV": 0.05, "hole_mass_mₑ": "over 50", "hole_masses_by_direction_mₑ": {"in the ab plane": "over 50", "along c": "over 50"}, "hole_density_of_states_mass_mₑ": 13, "effective_density_of_valence_states_at_300_K_per_cm3": 1.2e+21, "distance_to_the_next_valence_band_of_its_spin_eV": 1.86, "distance_to_the_valence_top_of_the_other_spin_eV": 0.79}, "structure": {"cell": {"a": 8.43, "c": 8.41}, "sites": [["Mg", "1a", 0, 0, 0], ["Mg", "1b", 0, 0, 0.5], ["Mg", "2e", 0, 0.5, 0.5], ["Mg", "2f", 0, 0.5, 0], ["Mg", "4j", 0.25, 0.25, 0], ["Mg", "4k", 0.2503, 0.2503, 0.5], ["Mg", "8s", 0.2499, 0, 0.2502], ["Mg", "8t", 0.2488, 0.5, 0.2501], ["Zn", "1c", 0.5, 0.5, 0], ["Fe", "1d", 0.5, 0.5, 0.5], ["O", "2g", 0, 0, 0.2496], ["O", "2h", 0.5, 0.5, 0.2528], ["O", "4i", 0, 0.5, 0.249], ["O", "4l", 0.2498, 0, 0], ["O", "4m", 0.2492, 0, 0.5], ["O", "4n", 0.2478, 0.5, 0], ["O", "4o", 0.2431, 0.5, 0.5], ["O", "8r", 0.2505, 0.2505, 0.2498]], "relaxed_in": "r²SCAN+U (U = 2.5 eV on Fe)", "starting_structure": "a calculated one from the Materials Project"}, "ground_state": {"method": "r²SCAN+U", "program": "dft", "energy_above_hull_meV_per_atom": 5, "magnetic_order": "ferromagnetic", "kind_of_order_is_decided_in_this_method": false}, "notes_on_the_results": {"notes": ["Holes: 150 mₑ in the ab plane and 78000 along c, with a harmonic mean of 220. Their density-of-states mass, that of one band with both spins which would hold as many carriers as all their valleys do, is 13.2 mₑ. At the edge's own wavevector, the next band of its spin lies 2.05 eV lower. Among the states within 0.1 eV of the edge, that vertical distance falls to about 1.86 eV. The other spin's edge lies about 0.79 eV lower.", "The remaining notes are on the crystal's structure and ground state.", "The lowest calculated mixture of competing phases rests on the fitted energy of Fe, with which that metal's compounds are usually off by 0.1 eV for each of its atoms, and seldom by over 0.3. Alloys and other metal-rich compounds of Fe are left out in r²SCAN+U, and one of them might lower the mixture.", "The magnetic order is undecided, since the lowest states are too close to rank with confidence. The spins lie 8.4 Å or more apart and hardly couple, so they would be paramagnetic at all but the lowest temperatures."], "on_the_method": {"known_error": "We have no test on magnets or on bands as narrow as its electrons' and holes', whose masses depend strongly on the functional and the U, and whose real carriers often hop as small polarons."}}, "run_times": {"this_property": ["r²SCAN+U single point with band energies, 8 runs (64 atoms, 96 k-points, spin-polarised): from 55 s (bands at 46 k-points) to 6.5 min (bands at 160 k-points) on 16 vCPUs (Intel Xeon), summing to 29 min.", "BoltzTraP2, band interpolation and Boltzmann transport (64 atoms, 5 bands, 93 irreducible k-points): 2 s on 4 vCPUs (AMD EPYC).", "Together these used 7.8 vCPU-hours."]}}